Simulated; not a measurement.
{"formula": "PbPtF6", "space_group": "R-3m", "property": "electric field gradients and quadrupole couplings", "method": {"name": "r²SCAN", "program": "dft", "known_error": "In our tests on 74 crystals, 83 quadrupole couplings of various elements lay typically 10% from the measured ones, and within 25% four times in five, though small ones can be far off."}, "notes": ["The gradients are for atoms at rest. Vzz is the tensor's principal value of largest size.", "Spin–orbit coupling is left out, which can move the gradients at and beside Pb and Pt. In our tests it moved some heavy elements' by next to nothing, and Bi's in Bi₂Se₃ by over half.", "We haven't compared a gradient at Pb with measurement, so the known error doesn't cover it.", "The remaining notes are on the crystal's structure and ground state.", "A real form can lie above another if it is made at high pressure or temperature. DFT can also misrank two forms, as r²SCAN puts rutile above anatase, and hcp Co above bcc.", "In our tests on compounds of Rh, Ir, Pd, Pt or Au with oxygen or a halogen, the gap in r²SCAN was typically 30 to 50% narrower than HSE06's, which may itself be too wide.", "With spin–orbit coupling a gap in r²SCAN is usually too narrow, so it needn't be nearer the real one than the gap without."], "caution": "The crystal's structure or ground state is in some doubt; see the notes after the results.", "structure": {"cell": {"a": 7.294, "c": 7.094}, "sites": [["Pb", "3a", 0, 0, 0], ["Pt", "3b", 0, 0, 0.5], ["F", "18h", 0.1184, 0.8816, 0.6743]], "relaxed_in": "r²SCAN", "starting_structure": "a calculated one from the Materials Project"}, "values": {"sites": {"Pb": {"Vzz_1e21_V_per_m2": -1.84, "asymmetry": 0.0}, "Pt": {"Vzz_1e21_V_per_m2": null}, "F": {"Vzz_1e21_V_per_m2": 20.8, "asymmetry": 0.31, "Vzz_axis": "towards a neighbouring Pt"}}}, "ground_state": {"method": "r²SCAN", "program": "dft", "energy_above_hull_meV_per_atom": 9, "magnetic_order": "none"}, "notes_on_the_results": {"notes": ["In 10²¹ V/m², Vzz comes out as +4.47 (asymmetry 0.00) at Pt. That isn't given as a value, since it's what is left of large parts that cancel, on which our codes have disagreed.", "By Löwdin's projections, F's p orbital along the axis of Vzz holds 1.66 electrons, and the two across it 1.95 each on average. These counts move charge from anions to cations, so they compare only between sites with like neighbours, and to about 0.03 electron. In our tests such counts followed large changes of a gradient, but not always those of about 10%.", "The remaining notes are on the crystal's structure and ground state.", "The crystal lies 9 meV per atom above another structure of this formula, one from our own calculations in space group R-3."]}, "run_times": {"this_property": ["r²SCAN single point with electric field gradients (8 atoms, 325 k-points): 8 s on 4 vCPUs (AMD EPYC).", "r²SCAN single point (8 atoms, 325 k-points): 9 s on 4 vCPUs (AMD EPYC).", "Together these used 68 vCPU-seconds."]}}